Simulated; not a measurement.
{"title": "NF₃ breaking its N–F bond, on bare amorphous HfO₂", "sort": "an etchant's dissociation", "process": "chemical etching, by neutral molecules or atoms in a vacuum, with no ions, light or solvent", "equation": "the surface + NF₃(g) → 2 F (each on 1 Hf) + NF (on 1 O), with the surface's Hf64–O82 parted", "notation": "A star marks an atom that is bound to the rest of the solid, a dot a dangling bond, and (g) one molecule or atom in the gas.", "surface": "bare amorphous HfO₂.", "molecules": ["NF₃, nitrogen trifluoride"], "series": [{"series": "A molecule breaks one of its bonds on a bare surface (the surface: bare amorphous HfO₂)", "what_changes": "the etchant", "here": "NF₃"}, {"series": "A molecule breaks one of its bonds on a bare surface (the etchant: NF₃)", "what_changes": "the surface and its site", "here": "bare amorphous HfO₂"}], "method": {"slab": "The slab was cut from a glass that the learned potential PET-MAD-S 1.6 quenched from the melt, and that r²SCAN+rVV10 relaxed to zero stress. Its lower part is held, and carries three split water molecules. That potential placed the water, and annealed the slab, and r²SCAN+rVV10 then chose among several forms. For this record DFT relaxed all but the 49 held atoms of the slab's 93 (Hf₂₈H₆O₅₉), in a periodic cell of 11.05 by 10.82 Å at 92° (1.19 nm²) that is 27.5 Å high.", "dft": "Plane-wave PAW DFT, with a cutoff of 570 eV (around which the plane waves fade out), the Γ point alone, Gaussian smearing of 0.01 eV and a dipole correction. Each gas is one molecule in a box, at the same cutoff. Structures were converged on r²SCAN+rVV10's own forces, to 0.03 eV/Å unless a doubt says otherwise, by our optimiser, in which a learned potential only chooses the next point. Each energy is then a single point with a search for lower electronic states, magnetic ones included. The values in HSE06-D3(BJ), rev-vdW-DF2, RPBE and ωB97M-V are such single points on r²SCAN+rVV10's structures, and not those methods' own minima or saddles. RPBE has no dispersion term, so can put a state that dispersion binds, as it does a large adsorbed molecule, far too high.", "search": "Paths were searched with the potential PET-MAD (PET-MAD-S 1.6, learned from r²SCAN without spin), with D3(BJ) added. From 16 choices of reacting atoms it relaxed 112 poses with the bonds half made, tried to climb from 16 of them to saddles, and drove the bonds from 10 other starts, and found 16 paths, repeats included. 4 of the lowest paths were then tried in DFT. The record gives one that runs downhill from the gas if there is one, and otherwise the lowest, preferring those without side reactions. Each saddle has a negative curvature in DFT, and was followed down on both sides. A lower path, or another reaction altogether, may exist. Any barrier between the gas and the path's start wasn't searched for in DFT. Beside those counts, a second search from 40 new starts, with another learned potential, offered DFT two further paths. The lowest product was sought from poses of the whole gas, and then by 646 relaxations in another learned potential, with the fragments set down at random sites or as in like cases' products. DFT relaxed 6 of the forms that those searches gave. The times that are listed leave out those searches' runs on the potentials.", "zero_point_terms": "They are harmonic, from the vibrations of 15 atoms at and around the reacting bonds, with all the others held.", "warnings": "The optimiser's points go through the program's interface for dynamics, which can warn of a trajectory's energy whenever the search jumps to an unrelated structure. A real change of electronic state at a given structure shows against its single point, and is then listed as a doubt."}, "known_errors": ["This sort of step hasn't been checked against measurements. Where 17 saddles from the same search were set against experiments, mostly for small molecules on silicon and metals, r²SCAN+rVV10's energy from the gas was off by 0.38 eV on average (70% of their mean size), and too low in 16.", "In a random 44 steps with a whole barrier, a harder search from another seed moved that by a mean 0.04 eV (3%), and lowered no highest saddle by over 0.05 eV, but in two it found only a barrier 0.3 or 0.5 eV (5 or 48%) higher. Of eight with a partial or stray path, it lowered one by 1.05 eV (75% of those barriers' mean). Of 11 with no barrier, it gave a saddle in one. ", "Energies are electronic ones, extrapolated to no smearing, with no zero-point, thermal or entropy terms and no spin–orbit coupling. They hold for this slab and coverage, and the slab's size wasn't varied for this case.", "The usual search tries only some starts, at nearby pairs of sites, so for a dissociation it can miss a much easier route, such as an attack from another side or by a farther atom."], "doubts": ["This is one patch of 1.2 nm² of one glass, whose sites differ from each other and from other patches'.", "Some of these results are doubtful; see the notes after them."], "reacting_bonds": {"mechanism_searched": "One N–F bond parts. The halves were drawn towards open atoms of the surface, but are free to end anywhere, or to part further.", "site_and_mechanism": "with F drawn to Hf and N to O", "bonds_to_break": ["F95–N94"], "pairs_that_the_search_drew_together": ["Hf79–F95", "O72–N94"]}, "outcome": "One saddle was found on the path. The lowest product found with no other bond of the gas parted is F (on 1 Hf) + NF₂ (on 1 O).", "values": [{"quantity": "barrier", "definition": "The energy of the saddle less that of the adsorbed complex. The path itself starts 0.03 eV above the latter, and no barrier between those two was calculated.", "eV": {"r²SCAN+rVV10": 0.05, "HSE06-D3(BJ)": 0.36, "rev-vdW-DF2": 0.0, "RPBE": 0.09, "ωB97M-V": 0.33}, "agreement": "The slab's 4 methods with dispersion span 0.36 eV.", "zero_point_term_to_add_eV": {"r²SCAN+rVV10": -0.04}}, {"quantity": "saddle's energy from the gas", "definition": "The energy of the saddle less that of the reactants apart. It's negative where the saddle lies below the gas's level.", "eV": {"r²SCAN+rVV10": -0.55, "HSE06-D3(BJ)": -0.11, "rev-vdW-DF2": -0.42, "RPBE": 0.24, "ωB97M-V": -0.25}, "agreement": "The slab's 4 methods with dispersion agree on the sign, and span 0.44 eV, or 80% of r²SCAN+rVV10's value. RPBE, without dispersion, has the opposite sign to r²SCAN+rVV10.", "zero_point_term_to_add_eV": {"r²SCAN+rVV10": 0.0}}, {"quantity": "reverse barrier", "definition": "The energy of the saddle less that of the path's end.", "eV": {"r²SCAN+rVV10": 4.5, "HSE06-D3(BJ)": 4.74, "rev-vdW-DF2": 4.27, "RPBE": 4.23, "ωB97M-V": 4.79}, "agreement": "The slab's 4 methods with dispersion span 0.52 eV, or 12% of r²SCAN+rVV10's value.", "zero_point_term_to_add_eV": {"r²SCAN+rVV10": 0.01}}, {"quantity": "largest rise", "definition": "Each method's own largest rise from one state to a later one, between the reactants and the products, among the states that it calculated. In r²SCAN+rVV10 it's from the adsorbed complex to the saddle.", "eV": {"r²SCAN+rVV10": 0.05, "HSE06-D3(BJ)": 0.36, "rev-vdW-DF2": 0.0, "RPBE": 0.24, "ωB97M-V": 0.33}, "agreement": "The slab's 4 methods with dispersion span 0.36 eV.", "zero_point_term_to_add_eV": {"r²SCAN+rVV10": -0.04}}, {"quantity": "adsorption energy", "definition": "The energy of the adsorbed complex less that of the reactants apart. It's negative where the gas binds, before it reacts. Only places near the reacting sites were searched.", "eV": {"r²SCAN+rVV10": -0.6, "HSE06-D3(BJ)": -0.47, "rev-vdW-DF2": -0.41, "RPBE": 0.15, "ωB97M-V": -0.58}, "agreement": "The slab's 4 methods with dispersion agree on the sign, and span 0.19 eV, or 32% of r²SCAN+rVV10's value. RPBE, without dispersion, has the opposite sign to r²SCAN+rVV10.", "zero_point_term_to_add_eV": {"r²SCAN+rVV10": 0.04}}, {"quantity": "reaction energy", "definition": "The energy of the path's end less that of the reactants apart. It's negative where the step releases energy. The product is the minimum in which this path ends, and may not be the lowest.", "eV": {"r²SCAN+rVV10": -5.05, "HSE06-D3(BJ)": -4.85, "rev-vdW-DF2": -4.69, "RPBE": -4.0, "ωB97M-V": -5.04}, "agreement": "The slab's 4 methods with dispersion agree on the sign, and span 0.36 eV, or 7% of r²SCAN+rVV10's value. RPBE, without dispersion, has the same sign as r²SCAN+rVV10.", "zero_point_term_to_add_eV": {"r²SCAN+rVV10": 0.0}}, {"quantity": "reaction energy to the lowest product found, with no further reaction", "definition": "The energy of the same bond's splitting, to the lowest product of a separate search over sites and conformers, which a learned potential proposed and DFT relaxed. No path to that product was calculated. This case's series take this value. In it N94 is bonded to O82, F96 and F97; F95 is bonded to Hf84. The path's own product is lower, but has reacted further.", "eV": {"r²SCAN+rVV10": -3.29, "HSE06-D3(BJ)": -3.2, "rev-vdW-DF2": -2.97, "RPBE": -2.22, "ωB97M-V": -3.31}, "agreement": "The slab's 4 methods with dispersion agree on the sign, and span 0.34 eV, or 10% of r²SCAN+rVV10's value. RPBE, without dispersion, has the same sign as r²SCAN+rVV10."}], "rate_constants": {"about": "log₁₀ of rates in s⁻¹ over one saddle at one site, by harmonic transition-state theory. Each takes its method's energies, and r²SCAN+rVV10's quantum vibrations of the atoms that the zero-point terms cover, with those under 50 cm⁻¹ raised to that. The spread is that of the methods with dispersion. It isn't the whole error, since tunnelling, other paths, anharmonic motion and the other atoms' entropy are left out. None is given where a barrier is too low for the theory, or from a molecule that the method binds by under 3kT. They haven't been checked against measurements, and aren't rates of growth or etching.", "tables": [{"of": "From the gas over the saddle. It's for a free site and an ideal gas at 1 Torr, and holds while adsorbed molecules mostly desorb again. None is given where they would mostly fill the site.", "rates": [{"celsius": 25, "log10_per_second": {"r²SCAN+rVV10": null, "HSE06-D3(BJ)": 2.7, "rev-vdW-DF2": null, "RPBE": -3.3, "ωB97M-V": null}}, {"celsius": 250, "log10_per_second": {"r²SCAN+rVV10": null, "HSE06-D3(BJ)": 2.2, "rev-vdW-DF2": null, "RPBE": -1.2, "ωB97M-V": 3.6}}, {"celsius": 600, "log10_per_second": {"r²SCAN+rVV10": null, "HSE06-D3(BJ)": 2.2, "rev-vdW-DF2": 3.9, "RPBE": 0.1, "ωB97M-V": 3.0}}]}, {"of": "From the adsorbed complex over the saddle. The molecule can desorb instead, so this doesn't rank gases by how readily they react.", "rates": [{"celsius": 25, "log10_per_second": {"r²SCAN+rVV10": null, "HSE06-D3(BJ)": 6.9, "rev-vdW-DF2": null, "RPBE": null, "ωB97M-V": 7.4}}, {"celsius": 250, "log10_per_second": {"r²SCAN+rVV10": null, "HSE06-D3(BJ)": 9.3, "rev-vdW-DF2": null, "RPBE": null, "ωB97M-V": 9.6}}, {"celsius": 600, "log10_per_second": {"r²SCAN+rVV10": null, "HSE06-D3(BJ)": 10.6, "rev-vdW-DF2": null, "RPBE": null, "ωB97M-V": 10.8}}]}, {"of": "Backwards from the path's end over the saddle.", "rates": [{"celsius": 25, "log10_per_second": {"r²SCAN+rVV10": -64.5, "HSE06-D3(BJ)": -68.5, "rev-vdW-DF2": -60.7, "RPBE": -60.0, "ωB97M-V": -69.4}, "spread_in_decades": 8.7}, {"celsius": 250, "log10_per_second": {"r²SCAN+rVV10": -31.9, "HSE06-D3(BJ)": -34.2, "rev-vdW-DF2": -29.8, "RPBE": -29.4, "ωB97M-V": -34.7}, "spread_in_decades": 4.9}, {"celsius": 600, "log10_per_second": {"r²SCAN+rVV10": -14.6, "HSE06-D3(BJ)": -16.0, "rev-vdW-DF2": -13.3, "RPBE": -13.1, "ωB97M-V": -16.3}, "spread_in_decades": 3.0}]}]}, "notes": ["In the potential, 3 of the 16 paths that were found reached the product with no saddle."], "states": {"about": "All of these are r²SCAN+rVV10's, unless a key names another method. An atom's number is its place in the cell, and a bonded neighbour is any atom within about 1.3 times the sum of the covalent radii, which at a saddle can be a mere contact. Energies count from the surface before the step, with any arriving gas far away. An imaginary wavenumber is from DFT's curvature along a direction that the optimiser's model gave, so its size is a lower limit. Stiff vibrations are the harmonic ones above 1300 cm⁻¹, of the atoms around the reacting bonds alone. A slab's gap and edges are those of the whole thin slab at its k-points, surface states and underside included, so they aren't the material's own. Where a molecule has no bound empty level, its LUMO is a state of its box. The dipole is the whole cell's, and is positive where its positive end is on top.", "in_order": [{"state": "the surface before the step", "is": "a minimum", "bonded_neighbours_Å": {"O72": "Hf55 1.97, Hf74 2.01", "Hf79": "O51 1.97, O65 2.06, O75 2.07, O78 2.09, O53 2.17, O81 2.52"}, "bader_charges_e": {"O72": -1.3, "Hf79": 2.65}, "gap_eV": {"r²SCAN+rVV10": 4.29, "HSE06-D3(BJ)": 5.35}, "band_edges_from_the_vacuum_eV": {"r²SCAN+rVV10": {"highest_filled": -7.09, "lowest_empty": -2.8}, "HSE06-D3(BJ)": {"highest_filled": -7.79, "lowest_empty": -2.43}}, "dipole_e_Å": -0.37}, {"state": "the arriving gas", "is": "a molecule of NF₃", "lengths_Å": {"F95–N94": 1.38}, "bonded_neighbours_Å": {"N94": "F96 1.38, F97 1.38, F95 1.38", "F95": "N94 1.38"}, "bader_charges_e": {"N94": 0.88, "F95": -0.29}, "homo_lumo_gap_eV": {"r²SCAN+rVV10": 8.08, "HSE06-D3(BJ)": 9.71}}, {"state": "the adsorbed complex", "is": "a minimum off the path, the lowest that was found with the gas whole, which may lie at another site", "energy_eV": -0.6, "lengths_Å": {"F95–N94": 1.39, "N94–Hf79": 2.58, "F95–Hf79": 3.2}, "bonded_neighbours_Å": {"Hf79": "O51 1.97, O75 2.08, O65 2.09, O78 2.11, O53 2.16, O81 2.53, N94 2.58", "N94": "F96 1.35, F97 1.36, F95 1.39, Hf79 2.58", "F95": "N94 1.39"}, "bader_charges_e": {"Hf79": 2.66, "N94": 0.81, "F95": -0.29, "sum over the atoms from the gas": 0.0}, "gap_eV": {"r²SCAN+rVV10": 4.28, "HSE06-D3(BJ)": 5.35}, "dipole_e_Å": -0.22, "other_bonds_since_the_reactants": "Hf79–N94 formed"}, {"state": "the path's start", "is": "a minimum", "energy_eV": -0.56, "lengths_Å": {"F95–N94": 1.54, "Hf79–F95": 2.33, "O72–N94": 2.92}}, {"state": "the saddle", "is": "a saddle", "energy_eV": -0.55, "lengths_Å": {"F95–N94": 1.67, "Hf79–F95": 2.23, "O72–N94": 2.89}, "imaginary_wavenumber_per_cm": 96, "bonded_neighbours_Å": {"O72": "Hf55 1.98, Hf74 2.00", "Hf79": "O51 1.98, O75 2.10, O65 2.12, O78 2.12, O53 2.16, O81 2.56, F95 2.23", "N94": "F96 1.33, F97 1.33, F95 1.67", "F95": "N94 1.67, Hf79 2.23"}, "bader_charges_e": {"O72": -1.29, "Hf79": 2.69, "N94": 0.89, "F95": -0.47, "sum over the atoms from the gas": -0.07}, "gap_eV": {"r²SCAN+rVV10": 1.77, "HSE06-D3(BJ)": 2.9}, "dipole_e_Å": -0.14}, {"state": "the path's end", "is": "a minimum", "energy_eV": -5.05, "lengths_Å": {"F95–N94": 2.52, "Hf79–F95": 1.94, "O72–N94": 3.47}, "stiff_vibrations_per_cm": [1686], "bonded_neighbours_Å": {"O72": "Hf74 1.96, Hf55 1.97", "Hf79": "F95 1.94, O51 2.03, O75 2.12, O78 2.14, O53 2.18, O65 2.21, O81 2.67", "N94": "O82 1.17, F96 1.42", "F95": "Hf79 1.94"}, "bader_charges_e": {"O72": -1.24, "Hf79": 2.73, "N94": 0.83, "F95": -0.72, "sum over the atoms from the gas": -0.9}, "gap_eV": {"r²SCAN+rVV10": 1.53, "HSE06-D3(BJ)": 2.87}, "dipole_e_Å": -0.56, "other_bonds_since_the_reactants": "O51–Hf74, O82–N94 and Hf84–F97 formed, and Hf64–O82, Hf74–O82 and N94–F97 parted"}]}, "structures": {"about": "Positions in Å of the reacting groups and the atoms that hold them, with the vacuum along +z. The minima and saddles are r²SCAN+rVV10's. The slab is periodic in its plane, so two bonded atoms may be printed a cell apart.", "the path's start": "O51 3.75 2.97 14.59; O53 -0.08 3.12 14.21; Hf55 5.04 4.17 15.81; O65 2.00 4.17 13.19; O72 4.55 2.83 17.18; Hf74 4.95 1.06 16.32; O75 1.55 1.25 15.11; O78 0.84 5.02 15.80; Hf79 1.88 3.31 15.10; O81 3.36 5.31 15.61; O82 3.43 -0.23 16.65; Hf84 1.96 6.80 15.29; N94 1.98 1.74 18.03; F95 1.46 3.03 17.37; F96 0.84 1.03 18.08; F97 2.12 2.18 19.29", "the saddle": "O51 3.74 2.97 14.60; O53 -0.08 3.12 14.22; Hf55 5.04 4.18 15.81; O65 2.00 4.17 13.20; O72 4.57 2.83 17.18; Hf74 4.97 1.07 16.32; O75 1.56 1.24 15.09; O78 0.85 5.04 15.79; Hf79 1.87 3.31 15.12; O81 3.37 5.32 15.62; O82 3.44 -0.22 16.66; Hf84 1.96 6.80 15.29; N94 2.05 1.56 17.80; F95 1.42 3.02 17.29; F96 0.92 0.87 17.92; F97 2.34 1.88 19.07", "the path's end": "O51 3.88 2.85 14.70; O53 -0.04 3.10 14.27; Hf55 5.16 4.39 15.75; O65 2.05 4.04 13.15; O72 4.85 3.07 17.18; Hf74 5.17 1.46 16.12; O75 1.60 1.10 15.03; O78 1.01 5.03 15.77; Hf79 1.93 3.19 15.19; O81 3.52 5.33 15.15; O82 3.22 0.23 17.24; Hf84 2.14 6.78 15.48; N94 2.59 0.63 18.14; F95 2.02 2.84 17.09; F96 1.29 0.06 18.07; F97 3.12 -3.67 17.22"}, "notes_on_the_results": {"doubts": ["By the path's end, N94–F97 parted too. The search didn't ask for that, and the energies include it."]}, "run_times": ["search for the step's paths with the learned potential PET-MAD and D3(BJ) (97 atoms): 1,824 s on 16 vCPUs (AMD EPYC).", "starts for a second search with the learned potential PET-MAD and D3(BJ) (97 atoms): 408 s on 8 vCPUs (AMD EPYC).", "searches for saddles and their ends with a learned potential, and not DFT (97 atoms): 57 s on one shared H100.", "single points on a second search's paths with the learned potential PET-MAD and D3(BJ) (97 atoms): 119 s on 4 vCPUs (AMD EPYC).", "r²SCAN+rVV10 relaxation, with the learned potential PET-MAD choosing the steps, 10 runs (93 to 97 atoms): 53 to 654 s each on 16 vCPUs (AMD EPYC 9755, Intel Xeon, Intel Xeon 6975P-C).", "r²SCAN+rVV10 single point, with a search for lower electronic states, 13 runs (93 to 97 atoms): 117 to 416 s each on 16 vCPUs (AMD EPYC, AMD EPYC 9755, Intel Xeon, Intel Xeon 6975P-C).", "r²SCAN+rVV10 relaxation of a molecule in the DFT code, with the learned potential PET-MAD choosing the steps (4 atoms): 17 s on 8 vCPUs (AMD EPYC).", "r²SCAN+rVV10 single point of a molecule in the DFT code, with a search for lower electronic states (4 atoms): 14 s on 8 vCPUs (AMD EPYC).", "r²SCAN+rVV10 search for saddles and their ends in the DFT code, with the learned potential PET-MAD choosing the steps (97 atoms): 3,342 s on 16 vCPUs (AMD EPYC 9755).", "rev-vdW-DF2 single point, with a search for lower electronic states, 2 runs (93 to 97 atoms): 79 to 146 s each on 16 vCPUs (Intel Xeon, Intel Xeon 6975P-C).", "RPBE single point, with a search for lower electronic states, 2 runs (93 to 97 atoms): 48 to 58 s each on 16 vCPUs (AMD EPYC, Intel Xeon 6975P-C).", "HSE06-D3(BJ) single point, with a search for lower electronic states (97 atoms): 31 s on one H100.", "ωB97M-V single point, with a search for lower electronic states (97 atoms): 46 s on one H100.", "rev-vdW-DF2 single point of a molecule in the DFT code, with a search for lower electronic states (4 atoms): 11 s on 8 vCPUs (AMD EPYC).", "RPBE single point of a molecule in the DFT code, with a search for lower electronic states (4 atoms): 6 s on 8 vCPUs (AMD EPYC).", "HSE06-D3(BJ) single point of a molecule in the DFT code, with a search for lower electronic states (4 atoms): 12 s on 8 vCPUs (AMD EPYC).", "ωB97M-V single point of a molecule in the DFT code, with a search for lower electronic states (4 atoms): 63 s on 8 vCPUs (AMD EPYC).", "HSE06-D3(BJ) single point, with a search for lower electronic states (93 atoms): 1,433 s on 16 vCPUs (Intel Xeon).", "ωB97M-V single point, with a search for lower electronic states (93 atoms): 1,621 s on 16 vCPUs (AMD EPYC).", "rev-vdW-DF2 single points on 3 structures in the DFT code, with a search for lower electronic states (97 atoms): 536 s on 16 vCPUs (Intel Xeon).", "RPBE single points on 3 structures in the DFT code, with a search for lower electronic states (97 atoms): 239 s on 16 vCPUs (AMD EPYC).", "HSE06-D3(BJ) single points on 3 structures in the DFT code, with a search for lower electronic states (97 atoms): 1,791 s on 16 vCPUs (Intel Xeon).", "ωB97M-V single points on 3 structures in the DFT code, with a search for lower electronic states (97 atoms): 4,966 s on 16 vCPUs (AMD EPYC).", "r²SCAN+rVV10 force constants by finite differences in the DFT code, 4 runs (93 to 97 atoms): 1,117 to 1,778 s each on 16 vCPUs (AMD EPYC 9755, Intel Xeon 6975P-C).", "r²SCAN+rVV10 force constants by finite differences in the DFT code (4 atoms): 47 s on 8 vCPUs (AMD EPYC)."]}